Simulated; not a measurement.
{"formula": "LiTlHPO3", "space_group": "C2", "property": "point defect", "of": {"defect": "N on O's site", "site": ["O", "4c", 0.1494, 0.5633, 0.5871]}, "method": {"name": "r²SCAN+rVV10 supercell at one k-point, searched from several starting structures in PBEsol, corrected for its size, and set against HSE06's band edges", "program": "VASP 6.6.1, with our DFT code for the band edges and the permittivity, and pydefect 0.10.1 for the correction", "known_error": "Twenty-four acceptors' levels were 0.26 eV from measured ones on average, and mostly too deep; formation energies were 0.5 eV off for Schottky and Frenkel pairs, nearly all in halides, and a like calculation of neutral oxygen vacancies was 0.8 eV off."}, "notes": ["Charges from +3 to −3 were calculated, in a supercell of 84 atoms whose images lie 10.6 Å apart. There, at one mean-value k-point, away from Γ, VASP relaxed 24 defect structures with PBEsol, and then, with r²SCAN+rVV10, the best at each charge that the defect held. A relaxation stops, often at its first step in the second functional, once it is predicted to gain under 4 meV more in the first or 8 meV in the second, and that gain is counted. One that runs out of steps may have up to 50 meV left. The size correction (after Kumagai and Oba) uses a static permittivity of 9.6 to 13.7 by axis. Of three sites it is on the one that is lowest at a charge of −1, by 0.01 and 0.08 eV in PBEsol. Its other charges were started only there, and on another site its levels may differ.", "Only the nearest neighbours are listed, so longer bonds may be left out. In such a compound of Tl, HSE06's gap may be too wide as well as too narrow, and the levels' depths err with it. The edges' error also passes into the formation energies of charged states, and of those with a shallow or localised carrier.", "The remaining notes are on the crystal's structure and ground state.", "The gap in r²SCAN+rVV10 is typically 20 to 30% too narrow, by our tests.", "With spin–orbit coupling a gap in r²SCAN+rVV10 is usually too narrow, so it needn't be nearer the real one than the gap without."], "caution": "Some of these results are doubtful; see the notes after them.", "structure": {"cell": {"a": 14.194, "b": 5.006, "c": 5.317, "beta": 90.73}, "sites": [["Li", "4c", 0.2483, 0, 0.1843], ["Tl", "4c", 0.0891, 0.0319, 0.7497], ["H", "4c", 0.0568, 0.6013, 0.2177], ["P", "4c", 0.1429, 0.4919, 0.3083], ["O", "4c", 0.1362, 0.1904, 0.268], ["O", "4c", 0.1494, 0.5633, 0.5871], ["O", "4c", 0.2202, 0.6218, 0.1512]], "relaxed_in": "r²SCAN+rVV10", "starting_structure": "a measured one from the Crystallography Open Database"}, "values": {"host_band_gap_eV": 5.14, "stable_charges": [1, 0, -1], "further_charges_may_be_stable": true, "transition_levels": [{"charges": "+1/0", "above_valence_band_eV": 1.25, "below_conduction_band_eV": 3.89}, {"charges": "0/-1", "above_valence_band_eV": 1.88, "below_conduction_band_eV": 3.26}], "formation_energy_with_fermi_level_at_valence_band_top_eV": {"+1": 2.32, "0": 3.57, "-1": 5.45}, "formation_energy_with_fermi_level_in_mid_gap_eV": 2.88, "growth_for_these_energies": {"chemical_potentials_from_elements_at_0_K_eV": {"N": -1.99, "O": -3.35}, "in_equilibrium_with": ["solid PH₃ from our own calculations", "solid Tl₃PO₄ from the Materials Project", "solid TlH₂PO₄ from the Materials Project", "solid TlP₂ (structure by analogy)", "solid (NH₄)₂HPO₄ from the Materials Project"]}, "unpaired_electrons": {"+1": 0, "0": 1, "-1": 0}, "capture_of_a_carrier": {"charge_before": 0, "captures": "electron", "zero_phonon_line_eV": 3.26, "relaxation_energy_eV": 0.87, "mean_phonon_energy_meV": 72, "huang_rhys_factor": null, "classical_barrier_to_nonradiative_capture_eV": 1.63, "emission_peak_if_radiative_eV": 2.39, "emission_width_at_300_K_eV": 0.63}}, "ground_state": {"method": "r²SCAN+rVV10", "program": "our DFT code", "energy_above_hull_meV_per_atom": 1, "magnetic_order": "none"}, "notes_on_the_results": {"notes": ["Aligned by the mean electrostatic potential, HSE06's valence-band top lies 0.41 eV below r²SCAN+rVV10's, and its conduction-band bottom 0.25 eV above r²SCAN+rVV10's, whose gap is 4.47 eV with the supercell's settings. These values leave out spin–orbit coupling, which narrows the ground state's gap by 0.39 eV. Unless it is said below, a deep level stays put while those edges move, so its depth changes by that edge's shift.", "At a charge of −1, it has 1 P at 1.57 Å, where O had 1 P at 1.53 Å. At a charge of 0, with one unpaired electron and 61% of the atoms' spin on one N, it has 1 P at 1.62 Å, where O had 1 P at 1.53 Å. At a charge of +1, it has 1 P at 1.64 Å, where O had 1 P at 1.53 Å, and lies 0.3 Å off the site, and one Tl atom has moved 0.7 Å off its site. At a charge of −3, it has 1 P at 1.57 Å, where O had 1 P at 1.53 Å. At a charge of +3, it has 1 P at 1.64 Å, where O had 1 P at 1.53 Å, and 2 Tl atoms have moved 0.8 to 0.9 Å off their sites.", "By these energies the crystal can't form from H₂ and O₂ at 1000 K and 1 bar (−0.71 eV for H and −1.10 eV for O), so the growth that needs the least of those gases is taken, whether or not it is the best.", "At a charge of 0 the defect can capture an electron from the conduction-band bottom, which frees 3.26 eV. The atoms then move, by 4.7 amu^½ Å in mass-weighted distance, and give 0.87 eV to phonons, so the emission peaks at 2.39 eV. Of that relaxation, 0.38 eV is the correction for the cell's size, mostly for the ions' polarisation beyond it. The motion and its forces are only those within the cell. By the forces that set off that motion, the phonons' mean energy is 72 meV, and so the Huang–Rhys factor is 12. That makes the band 0.59 eV wide at half its height in the cold, and 0.63 eV at 300 K. The two states' parabolas cross 1.6 eV up, which is the classical barrier to capture without light. Any error in HSE06's gap passes into these energies. Stiff modes rule the phonons' mean energy, and far softer ones the atoms' motion, so that Huang–Rhys factor can't be trusted. The electron is taken from its band's edge, though by this method it first traps itself in this crystal, by 0.86 eV, which would lower the zero-phonon line by as much. In our tests in GaN, this method's emission peaks were 0.15 to 0.9 eV too low.", "Not every starting structure settled in the search for a distortion that traps a hole at a charge of −3, so a lower state at a charge of −2 may have been missed.", "At a charge of +3, but for the move of the valence-band top to HSE06's, holes are bound hardly more deeply than in the perfect crystal, if at all, and may lie on the host. So that charge isn't counted. At a charge of −3, but for the move of the conduction-band bottom to HSE06's, electrons are bound hardly more deeply than in the perfect crystal, if at all, and may lie on the host. So that charge isn't counted. Whether a charge more positive than +1 is stable isn't known, since that turns on an energy that this method can't give. Whether a charge more negative than −1 is stable isn't known, since that turns on an energy that this method can't give.", "These numbers aren't settled, and are only for information. With the Fermi level at the valence-band top, the formation energy came out at 1.89 eV at a charge of +3, 2.12 eV at +2, 10.46 eV at −2 and 15.42 eV at −3. Counted from the valence-band top, the runs put the level (+3/+1) at 0.22 eV and the level (−1/−3) at 4.99 eV."]}, "run_times": {"this_property": ["Our DFT code, r²SCAN single point, 2 runs (14 atoms): 11 s (60 k-points) and 19 s (192 k-points) on 4 vCPUs (AMD EPYC).", "Our DFT code, r²SCAN single point with band energies, 2 runs (14 atoms, 60 k-points): 8 s (bands at 68 k-points) and 11 s (bands at 110 k-points) on 16 vCPUs (AMD EPYC).", "Our DFT code, HSE06 single point with band energies (14 atoms, 36 k-points, bands at 7 k-points): 58 s on 16 vCPUs (Intel Xeon).", "Our DFT code, r²SCAN single point with band energies (14 atoms, 100 k-points, bands at 4 k-points): 15 s on 4 vCPUs (Intel Xeon).", "Our DFT code, r²SCAN DFPT Γ-point phonons, permittivity and Born charges with their ground state (14 atoms, 60 k-points, further k-points of its own for the field's response): 39 s on 16 vCPUs (Intel Xeon).", "pydefect, finite-size charge corrections, 29 runs: 1 to 3 s each on 4 vCPUs, summing to 65 s.", "Its runs, timed or not, include those on the perfect crystal, and any on an element, but not those behind its hull of competing phases."]}}